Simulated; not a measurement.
{"formula": "V2Mo4Al3C3", "space_group": "C2/c", "property": "plasma frequency and Fermi velocity", "method": {"name": "r²SCAN", "program": "The DFT code and BoltzTraP2 26.3.1", "known_error": "In our tests on 28 metals, its plasma frequencies missed the measured ones by 13% in the median and were mostly too high, most of all in the magnets Fe and FeSn, at 1.7 and 2.6 times the measured."}, "notes": ["BoltzTraP2 interpolated the bands from 3984 irreducible k-points. The sums over the Fermi surface are at 300 K, without spin–orbit coupling. The plasma frequency is Drude's, unscreened. All electrons are taken to have one mean free path λ, which isn't calculated. Correlations that make electrons heavier are left out."], "structure": {"cell": {"a": 8.933, "b": 5.16, "c": 13.622, "beta": 102.59}, "sites": [["V", "8f", 0.0563, 0.0843, 0.9155], ["Mo", "8f", 0.1131, 0.4193, 0.0894], ["Mo", "8f", 0.219, 0.4156, 0.4106], ["Al", "4e", 0, 0.592, 0.25], ["Al", "8f", 0.1626, 0.0797, 0.2496], ["C", "4c", 0.25, 0.25, 0], ["C", "8f", 0.0799, 0.2396, 0.5]], "relaxed_in": "r²SCAN", "starting_structure": "a calculated one from the Open Quantum Materials Database"}, "values": {"plasma_frequency_eV": 3.88, "rms_fermi_velocity_1e5_m_per_s": 3.21, "resistivity_times_mean_free_path_1e-16_ohm_m2": 12.5, "lowest_plasma_frequency_eV": 2.19, "highest_plasma_frequency_eV": 4.51, "resistivity_times_mean_free_path_along_best_axis_1e-16_ohm_m2": 9.74, "resistivity_times_mean_free_path_along_worst_axis_1e-16_ohm_m2": 27.5}, "ground_state": {"method": "r²SCAN", "program": "dft", "energy_above_hull_meV_per_atom": 73, "magnetic_order": "none"}, "notes_on_the_results": {"notes": ["The plasma frequency is 4.51 eV at 2° from a, 4.48 along b and 2.19 at 2° from the normal to the ab plane, with a root mean square of 3.88. On their own k-mesh, these sums have 0.71 states per eV and atom at the Fermi level.", "The resistivity times λ is 9.74 × 10⁻¹⁶ Ω m² at 2° from a, 9.94 along b and 27.5 at 2° from the normal to the ab plane, with a harmonic mean of 12.5."]}, "run_times": {"this_property": ["r²SCAN single point with band energies, 14 runs (24 atoms, 192 k-points): from 18 s (bands at 70 k-points) to 92 s (bands at 797 k-points) on 16 vCPUs, summing to 11 min.", "BoltzTraP2, band interpolation and Boltzmann transport, 4 runs (24 atoms, 12 bands): from 3 s (70 irreducible k-points) to 14 s (1,469 irreducible k-points) on 4 vCPUs (AMD EPYC), summing to 27 s.", "BoltzTraP2, band interpolation and Boltzmann transport (24 atoms, 12 bands, 3,984 irreducible k-points): 37 s on 32 vCPUs (AMD EPYC).", "Together these used 3.4 vCPU-hours."]}}